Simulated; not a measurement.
{"formula": "TiNbC2", "space_group": "R-3m", "property": "electric field gradients and quadrupole couplings", "method": {"name": "r²SCAN", "program": "dft", "known_error": "In our tests on 74 crystals, 83 quadrupole couplings of various elements lay typically 10% from the measured ones, and within 25% four times in five, though small ones can be far off."}, "notes": ["The gradients are for atoms at rest. Vzz is the tensor's principal value of largest size. A coupling is the size of eQVzz/h, for the isotope's tabulated quadrupole moment Q (Stone, IAEA, INDC(NDS)-0833, 2021)."], "caution": "Some of these results are doubtful; see the notes after them.", "values": {"sites": {"Ti": {"Vzz_1e21_V_per_m2": 0.56, "asymmetry": 0.0, "isotope": "49Ti", "quadrupole_coupling_size_MHz": 3.32, "highest_NQR_line_MHz": 0.712}, "Nb": {"Vzz_1e21_V_per_m2": -1.11, "asymmetry": 0.0, "Vzz_axis": "along c", "isotope": "93Nb", "quadrupole_coupling_size_MHz": 8.6, "highest_NQR_line_MHz": 1.43}, "C": {"Vzz_1e21_V_per_m2": 0.01}}}, "structure": {"cell": {"a": 3.12, "c": 15.244}, "sites": [["Ti", "3a", 0, 0, 0], ["Nb", "3b", 0, 0, 0.5], ["C", "6c", 0, 0, 0.2518]], "relaxed_in": "r²SCAN", "starting_structure": "a calculated one from the Materials Project"}, "ground_state": {"method": "r²SCAN", "program": "dft", "energy_above_hull_meV_per_atom": 7, "magnetic_order": "none"}, "notes_on_the_results": {"notes": ["By Löwdin's projections, Nb's d orbitals hold 3.90 electrons, and dxy + dx²−y² − (dxz + dyz)/2 − dz² is −0.01, with z along the axis of Vzz. These counts move charge from anions to cations, so they compare only between sites with like neighbours, and to about 0.03 electron. A positive imbalance makes Vzz more positive, but uneven p orbitals, which aren't counted, often outweigh it.", "At Ti and C, a coarser mesh of k-points may change the gradient by up to a quarter, or by 0.04 × 10²¹ V/m² where it is small.", "At C the asymmetry comes out as 0.00. Only Vzz is given as a value, and it shows only that the gradient is near zero, since in a metal so small a one may be mostly the k-mesh's noise.", "The remaining notes are on the crystal's structure and ground state.", "The crystal lies 7 meV per atom above another structure of this formula, one from our own calculations in space group I4_1/amd."]}, "run_times": {"this_property": ["r²SCAN single point with electric field gradients (4 atoms, 23,328 k-points): 11 s on 16 vCPUs (AMD EPYC).", "r²SCAN single point with electric field gradients (4 atoms, 8,788 k-points): 13 s on 4 vCPUs (AMD EPYC).", "r²SCAN single point (4 atoms, 5,324 k-points): 10 s on 4 vCPUs (AMD EPYC).", "Together these used 4.5 vCPU-minutes."]}}